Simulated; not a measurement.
{"formula": "Tl2HgGeTe4", "space_group": "I-42m", "property": "Seebeck coefficient against doping and temperature", "of": {"carriers": "holes"}, "method": {"name": "Boltzmann equation at a constant relaxation time, on HSE06's bands with spin–orbit coupling, as our own script fitted them to its levels and r²SCAN's", "program": "The DFT code and BoltzTraP2 26.3.1", "known_error": "In our tests on five undoped semimetals at 300 K, it had the wrong sign in two, and missed the measured coefficients by 8 to 79 μV/K, while it gave another, Fe₂VAl, a false gap of about 1 eV. In later tests with the DFT code on ScAs and WSi₂, whose bands overlap by over 1 eV, it had the right signs, and missed their small coefficients by up to 7 μV/K. In our tests on 16 doped crystals with gaps under 1 eV in r²SCAN, it missed 66 measured coefficients by 20 μV/K in the median, and nine in ten by under 70."}, "notes": ["BoltzTraP2 interpolated the bands from 220 k-points that symmetry leaves distinct, and misses further points near the edges by about 1 meV.", "The undoped values hang on the gap, and the coefficient above all on the assumption that electrons and holes have the same relaxation time. At 300 K they hold only for a perfect crystal, since a real one's defects can outnumber so few carriers.", "Each mass is that of one parabolic band with as many holes and the same conductivity or Seebeck coefficient. Those are of the holes alone, and count the undoped crystal's own among them.", "The values without an axis are for grains of all orientations side by side.", "While one sign of carrier conducts, the coefficient depends on how the relaxation time changes with energy, and not on its length. The second set of values has scattering in proportion to the density of states, which in doped crystals missed measurements by more, nearly always falling short, and sometimes had the wrong sign.", "Doping only moves the Fermi level in the static crystal's bands, which is crude at 10²¹ per cm³. Phonon drag and polarons are left out, and whether the crystal can be so doped or so heated isn't calculated.", "The remaining notes are on the crystal's structure and ground state.", "The ground state's two gaps alone don't show whether spin–orbit coupling has inverted the bands."], "caution": "Some of these results are doubtful; see the notes after them.", "structure": {"cell": {"a": 8.421, "c": 7.121}, "sites": [["Tl", "4c", 0, 0.5, 0], ["Hg", "2a", 0, 0, 0], ["Ge", "2b", 0, 0, 0.5], ["Te", "8i", 0.1749, 0.1749, 0.2763]], "relaxed_in": "r²SCAN+rVV10", "starting_structure": "a measured one from the Crystallography Open Database"}, "values": {"net_doping_per_cm3": [1e+18, 1e+19, 1e+20, 1e+21], "seebeck_coefficient_microvolt_per_K": {"300 K": [417, 225, 70, 36], "600 K": [-52, 277, 130, 64], "900 K": [-152, 29, 177, 89]}, "seebeck_coefficient_with_scattering_by_density_of_states_microvolt_per_K": {"300 K": [370, 184, 38, -45], "600 K": [-135, 214, 78, -39], "900 K": [-150, -31, 105, -23]}, "seebeck_coefficient_by_axis_microvolt_per_K": {"a": {"300 K": [415, 222, 66, 19], "600 K": [33, 280, 122, 33], "900 K": [-99, 79, 163, 53]}, "c": {"300 K": [442, 255, 95, 73], "600 K": [-305, 255, 178, 123], "900 K": [-273, -131, 245, 154]}}, "conductivity_over_relaxation_time_1e18_per_ohm_m_s": {"300 K": [0.063, 0.62, 5.4, 26], "600 K": [0.2, 0.58, 4.9, 25], "900 K": [1.1, 1.0, 4.3, 23]}, "conductivity_over_relaxation_time_by_axis_1e18_per_ohm_m_s": {"a": {"300 K": [0.087, 0.86, 7.2, 27], "600 K": [0.23, 0.77, 6.4, 25], "900 K": [1.1, 1.2, 5.3, 22]}, "c": {"300 K": [0.015, 0.15, 1.9, 25], "600 K": [0.15, 0.2, 2.0, 25], "900 K": [1.0, 0.73, 2.2, 25]}}, "undoped_seebeck_coefficient_microvolt_per_K": {"300 K": -324, "600 K": -205, "900 K": -170}, "undoped_seebeck_coefficient_with_scattering_by_density_of_states_microvolt_per_K": {"300 K": -439, "600 K": -236, "900 K": -159}, "undoped_seebeck_coefficient_by_axis_microvolt_per_K": {"a": {"300 K": -198, "600 K": -132, "900 K": -120}, "c": {"300 K": -618, "600 K": -373, "900 K": -282}}, "undoped_conductivity_over_relaxation_time_1e18_per_ohm_m_s": {"300 K": 0.0038, "600 K": 0.23, "900 K": 1.1}, "undoped_conductivity_over_relaxation_time_by_axis_1e18_per_ohm_m_s": {"a": {"300 K": 0.004, "600 K": 0.24, "900 K": 1.2}, "c": {"300 K": 0.0034, "600 K": 0.21, "900 K": 1.1}}, "undoped_carriers_of_each_sign_per_cm3": {"300 K": 1.6e+16, "600 K": 1.1e+18, "900 K": 6.7e+18}, "fermi_level_below_the_valence_band_top_eV": {"300 K": [-0.06, 0.0, 0.13, 0.44], "600 K": [-0.15, -0.06, 0.11, 0.41], "900 K": [-0.17, -0.12, 0.06, 0.37]}, "conductivity_mass_in_electron_masses": {"300 K": [0.45, 0.45, 0.52, 1.1], "600 K": [0.5, 0.51, 0.57, 1.1], "900 K": [0.6, 0.6, 0.67, 1.2]}, "seebeck_mass_in_electron_masses": {"300 K": [0.56, 0.55, 0.52, 1.2], "600 K": [0.54, 0.54, 0.54, 1.1], "900 K": [0.58, 0.58, 0.6, 1.0]}, "highest_power_factor_over_relaxation_time_1e10_W_per_m_K2_s": {"300 K": 3.6, "600 K": 10, "900 K": 18}, "doping_at_that_power_factor_per_cm3": {"300 K": 3e+19, "600 K": 1e+21, "900 K": 1e+21}, "seebeck_coefficient_at_that_power_factor_microvolt_per_K": {"300 K": 149, "600 K": 64, "900 K": 89}, "with_a_coefficient_of_at_least_100_microvolt_per_K": {"highest_power_factor_over_relaxation_time_1e10_W_per_m_K2_s": {"600 K": 8.4, "900 K": 17}, "doping_at_that_power_factor_per_cm3": {"600 K": 7e+19, "900 K": 6e+20}, "seebeck_coefficient_at_that_power_factor_microvolt_per_K": {"600 K": 152, "900 K": 100}}, "gap_of_these_bands_eV": 0.32}, "ground_state": {"method": "r²SCAN+rVV10", "program": "dft", "energy_above_hull_meV_per_atom": 0, "magnetic_order": "none"}, "notes_on_the_results": {"notes": ["The bands are r²SCAN's, corrected by a fit to HSE06's own levels at 36 k-points. Near the edges the fit misses a point that is left out of it by about 2 meV, on average.", "The bands have a gap of 0.32 eV, against a gap of 0.11 eV in r²SCAN with spin–orbit coupling.", "Within 0.3 eV of their top, the valence bands have maxima at the zone-boundary point k = (1, 0, 0) (one valley). Here k is in the reciprocal axes of the conventional cell. Valleys with a barrier of under 15 meV between them count as one.", "The undoped crystal's own electrons and holes change the coefficient by 10 μV/K or more up to 10¹⁹ per cm³ at 600 K and up to 10¹⁹ at 900 K, and the second set's often at heavier doping and lower temperature too. Those values, of which some even have their sign reversed, hang on the gap, and on giving electrons and holes the same relaxation time.", "The highest power factor is sought among the dopings of 10¹⁷ to 10²¹ per cm³ that give the coefficient the carriers' own sign, and leave the Fermi level within 0.5 eV of the gap. At 600 and 900 K it is still rising at one of those limits. At 600 and 900 K its coefficient is under 100 μV/K in size, so the carriers' own conduction of heat would leave a poor thermoelectric.", "The remaining notes are on the crystal's structure and ground state.", "In r²SCAN+rVV10, a gap as narrow as this crystal's is often half the real one, or less."]}, "run_times": {"this_property": ["r²SCAN single point, 2 runs (8 atoms): 9 s (32 k-points) and 23 s (192 k-points) on 4 vCPUs (AMD EPYC).", "r²SCAN single point with band energies, 3 runs (8 atoms, 5×5×5 k-mesh): from 19 s (bands at 10 k-points) to 35 s (bands at 60 k-points) on 4 vCPUs (AMD EPYC), summing to 76 s.", "r²SCAN+SOC single point with band energies, 4 runs (8 atoms, 72 k-points): from 22 s (bands at 27 k-points) to 55 s (bands at 85 k-points) on 16 vCPUs (Intel Xeon), summing to 2.7 min.", "r²SCAN+SOC single point with band energies, 2 runs (8 atoms, 72 k-points, bands at 6 k-points): 18 to 19 s each on 4 vCPUs (AMD EPYC).", "Gaussian-process model of a hybrid's correction to the bands, 3 runs: 1 to 2 s each on 4 vCPUs (AMD EPYC), summing to 4 s.", "HSE06+SOC single point with band energies, 3 runs (8 atoms, 3×3×3 k-mesh, light settings): from 2.0 min to 3.8 min (both of those: bands at 9 k-points) on 16 vCPUs, summing to 7.8 min.", "BoltzTraP2, band interpolation and Boltzmann transport (8 atoms, 12 bands, 220 irreducible k-points): 10 s on 4 vCPUs (AMD EPYC).", "BoltzTraP2, band interpolation and search for valleys (8 atoms, 12 bands, 220 irreducible k-points): 8 s on 4 vCPUs (AMD EPYC).", "Together these used 3.0 vCPU-hours."]}}